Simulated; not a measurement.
{"material": "amorphous Fe₆₅B₂₅Si₁₀", "nominal_atomic_percent": {"B": 25.0, "Fe": 65.0, "Si": 10.0}, "how_its_cells_were_made": "The learned potential PET-OMat-S 1.0 cooled 4 melts of about 100 atoms (starting temperature 2400 to 2700 K) at 67 to 75 K/ps, with its pressure corrected to DFT's, to 45% of their starting temperature, and then to 300 K in a few ps. VASP, in r²SCAN at one k-point, with collinear spin from a ferromagnetic start, then relaxed each glass's atoms and volume at 0 K. So fast a quench leaves more disorder than a real glass has, and the composition may really crystallise or unmix.", "cell": "Number 1 of 4. One cell's values scatter about the glass's.", "atoms_in_the_cell": {"B": 24, "Fe": 63, "Si": 10}, "structure": {"method": "A learned potential's quench, relaxed in r²SCAN by VASP.", "cubic_cell_side_angstrom": 9.953, "positions_angstrom": {"B": [[1.16, 0.34, 1.84], [1.83, 5.2, 0.23], [2.97, 5.04, 1.54], [7.1, 3.07, 8.94], [8.53, 4.12, 8.32], [6.37, 5.11, 2.02], [7.44, 6.44, 5.44], [3.76, 2.21, 2.13], [3.41, 1.34, 9.52], [6.97, 9.16, 7.21], [1.66, 9.19, 0.69], [8.61, 7.36, 2.31], [6.81, 6.67, 8.67], [9.25, 3.42, 5.33], [4.38, 2.9, 3.56], [8.04, 2.44, 4.59], [5.86, 3.83, 5.96], [8.87, 7.95, 0.62], [1.01, 8.06, 4.14], [6.23, 0.25, 4.07], [5.67, 2.01, 6.54], [0.21, 7.35, 7.36], [0.01, 1.17, 2.75], [5.35, 9.12, 8.02]], "Fe": [[4.66, 6.37, 2.03], [8.81, 6.23, 8.82], [3.95, 2.94, 5.61], [2.95, 7.98, 3.35], [7.67, 4.53, 4.73], [5.53, 1.1, 2.25], [1.65, 5.9, 8.09], [7.39, 8.6, 4.9], [8.37, 3.96, 0.56], [7.39, 1.44, 0.61], [0.73, 7.98, 9.37], [0.06, 1.56, 4.84], [9.2, 6.85, 4.33], [2.85, 3.07, 8.07], [9.03, 9.34, 8.26], [7.16, 8.62, 9.35], [5.41, 4.66, 4.09], [7.07, 8.97, 2.01], [4.1, 0.96, 7.69], [0.03, 6.11, 0.9], [6.17, 4.88, 9.72], [3.24, 9.04, 9.28], [3.11, 0.54, 1.4], [7.9, 0.71, 5.94], [4.22, 5.24, 6.64], [7.67, 3.0, 6.73], [0.58, 8.19, 2.08], [9.94, 8.84, 5.79], [1.69, 6.79, 5.67], [0.37, 3.12, 7.03], [1.0, 4.24, 1.96], [3.93, 0.81, 4.01], [2.61, 7.12, 0.79], [2.54, 3.01, 0.6], [9.43, 5.32, 6.6], [3.0, 4.75, 3.86], [4.65, 3.99, 1.82], [0.51, 4.71, 4.43], [8.94, 1.99, 8.76], [5.68, 7.52, 6.47], [7.89, 0.97, 3.19], [1.62, 0.03, 3.82], [9.28, 3.06, 3.1], [6.62, 1.09, 8.17], [6.8, 5.32, 7.13], [7.27, 6.62, 0.89], [2.32, 1.18, 6.03], [5.46, 0.03, 5.99], [5.04, 7.3, 9.52], [5.31, 0.06, 9.92], [3.78, 5.11, 9.4], [5.28, 3.43, 7.92], [0.52, 3.97, 9.24], [6.08, 2.2, 4.6], [9.29, 0.01, 0.81], [5.19, 8.52, 3.84], [5.1, 2.47, 0.1], [6.92, 3.18, 2.48], [2.05, 2.46, 3.41], [8.15, 7.51, 6.94], [1.77, 8.89, 7.38], [1.38, 0.91, 9.22], [6.78, 6.7, 3.44]], "Si": [[9.24, 9.23, 3.6], [4.52, 8.67, 1.61], [0.28, 0.85, 7.07], [4.29, 6.59, 4.68], [1.41, 6.3, 2.99], [8.51, 5.21, 2.6], [3.33, 8.94, 5.55], [2.09, 4.36, 6.12], [3.56, 7.3, 7.63], [0.11, 2.27, 0.94]]}}, "density": {"method": "The volume that VASP's r²SCAN gave after the learned potential's quench.", "known_error": "Against 31 measured amorphous metals it was 3% high on average, and its root-mean-square error in a change was 9%.", "g_per_cm3": 6.84}}